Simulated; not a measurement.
{"formula": "CaSn2O3", "space_group": "Pnma", "property": "Bader charges", "method": {"name": "r²SCAN+rVV10, with Bader's analysis of the density", "program": "our DFT code", "known_error": "In our tests on over 100 crystals, our DFT code's and VASP's mean charges of an element differed by 0.01 e in the median, and by about 0.3 e at most, in perchlorates, where our DFT code's match a calculation with all the electrons."}, "notes": ["A Bader charge is not an oxidation state: in a salt it's usually smaller, and in an alloy it also counts how the atoms share the space.", "Our own script averages the atoms' charges, and gives any maximum of the density on a bond between two like atoms of a non-metal or metalloid to those atoms.", "The values leave out spin–orbit coupling.", "The remaining notes are on the crystal's structure and ground state.", "The gap in r²SCAN+rVV10 is typically 20 to 30% too narrow, by our tests."], "values": {"mean_charges_e": {"Ca": 1.58, "Sn": 1.29, "O": -1.38}, "mean_basin_volumes_Å3": {"Ca": 11.9, "Sn": 25.5, "O": 14.9}}, "structure": {"cell": {"a": 5.722, "b": 13.943, "c": 5.387}, "sites": [["Ca", "4c", 0.2269, 0.25, 0.0368], ["Sn", "8d", 0.2339, 0.6029, 0.0032], ["O", "4c", 0.3175, 0.25, 0.6193], ["O", "8d", 0.0074, 0.6429, 0.7196]], "relaxed_in": "r²SCAN+rVV10", "starting_structure": "a calculated one from the Open Quantum Materials Database"}, "ground_state": {"method": "r²SCAN+rVV10", "program": "our DFT code", "energy_above_hull_meV_per_atom": 114, "magnetic_order": "none"}, "run_times": {"this_property": ["Our DFT code, r²SCAN+rVV10 single point with Bader charges (24 atoms, 100 k-points): 15 s on 16 vCPUs (AMD EPYC)."]}}